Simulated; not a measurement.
{"series": "Core levels after a step on amorphous SiO₂ with 4.1 OH per nm²: first M(NEtMe)₄ binds at O–H and loses NEtMe as HNEtMe; and in this step the grafted group loses NEtMe as HNEtMe to another O–H", "what_changes": "the central atom M", "about": "These values are gathered from the members' own records, and the series may have further members that aren't given here. A pair of members is compared in the methods that have both. The methods disagree on it if two put it in opposite orders, each by more than any stated margin, and it's otherwise too close to tell if one is within that margin. Signs are counted likewise. A percentage is null where the mean size is within the margin. Agreement between methods doesn't show that they're right.", "quantities": [{"quantity": "N 1s binding energy from the clean face's vacuum level, in eV", "methods_and_checks": ["Plane-wave PAW DFT in VASP 6.6.1, as the difference of total energies with and without a core hole, corrected on a surface for the hole's periodic images. Each functional takes the same structure, which r²SCAN+rVV10 in our DFT code relaxed, mostly from a learned potential's proposal. Each element's binding energies are tied to one measured line, so the functionals' agreement on their size shows little, and it's their changes between members that test them. The runs have a frozen core, and on our test molecules r²SCAN's 2p shifts of Al, Si, P and S were on average 6 to 7% larger than all-electron PySCF's, by up to 0.6 eV, and some metals' were off by as large a share or more. A small shift whose initial- and final-state parts nearly cancel can be off by a larger one. A member with unlike atoms of an element gives the sort that its note names. Unless the quantity names an element, that atom can be of another element from one member to the next, as the one that binds comes first. Outside metals each face has its own zero, its vacuum level, so a change of binding energy between faces includes that of their potentials, and spectra wouldn't show it as it stands. Members can differ in their site and coverage, and their own records have the known errors."], "members": [{"member": "Hf", "note": "1s of N in C6H16HfN2, bonded to 2 C and Hf; its sort is unchecked against measurements", "r²SCAN": 403.24, "HSE06": 403.29, "PBEsol": 403.4}, {"member": "Zr", "note": "1s of N in C6H16N2Zr, bonded to 2 C and Zr; its sort is unchecked against measurements", "r²SCAN": 403.27, "HSE06": 403.32, "PBEsol": 403.42}], "agreement": {"margin": 0.1, "all methods": {"on_each_member's_sign": {"agree": 2, "disagree": 0}, "on_each_pair's_order": {"agree": 0, "disagree": 0, "too_close_to_tell": 1}}, "HSE06 against r²SCAN": {"on_each_member's_sign": {"agree": 2, "disagree": 0}, "on_each_pair's_order": {"agree": 0, "disagree": 0, "too_close_to_tell": 1}, "mean_difference": 0.05, "mean_absolute_difference_as_percent_of_the_mean_size": 0.0, "mean_absolute_difference_in_changes_between_members_as_percent_of_their_mean_size": null}, "PBEsol against r²SCAN": {"on_each_member's_sign": {"agree": 2, "disagree": 0}, "on_each_pair's_order": {"agree": 0, "disagree": 0, "too_close_to_tell": 1}, "mean_difference": 0.155, "mean_absolute_difference_as_percent_of_the_mean_size": 0.0, "mean_absolute_difference_in_changes_between_members_as_percent_of_their_mean_size": null}}}, {"quantity": "C 1s binding energy from the clean face's vacuum level, in eV", "methods_and_checks": ["Plane-wave PAW DFT in VASP 6.6.1, as the difference of total energies with and without a core hole, corrected on a surface for the hole's periodic images. Each functional takes the same structure, which r²SCAN+rVV10 in our DFT code relaxed, mostly from a learned potential's proposal. Each element's binding energies are tied to one measured line, so the functionals' agreement on their size shows little, and it's their changes between members that test them. The runs have a frozen core, and on our test molecules r²SCAN's 2p shifts of Al, Si, P and S were on average 6 to 7% larger than all-electron PySCF's, by up to 0.6 eV, and some metals' were off by as large a share or more. A small shift whose initial- and final-state parts nearly cancel can be off by a larger one. A member with unlike atoms of an element gives the sort that its note names. Unless the quantity names an element, that atom can be of another element from one member to the next, as the one that binds comes first. Outside metals each face has its own zero, its vacuum level, so a change of binding energy between faces includes that of their potentials, and spectra wouldn't show it as it stands. Members can differ in their site and coverage, and their own records have the known errors."], "members": [{"member": "Hf", "note": "1s of C in C6H16HfN2, bonded to 2 H, N and C; its sort is unchecked against measurements", "r²SCAN": 291.02, "HSE06": 291.07, "PBEsol": 291.01}, {"member": "Zr", "note": "1s of C in C6H16N2Zr, bonded to 3 H and N; its sort is unchecked against measurements", "r²SCAN": 290.8, "HSE06": 290.82, "PBEsol": 290.74}], "agreement": {"margin": 0.1, "all methods": {"on_each_member's_sign": {"agree": 2, "disagree": 0}, "on_each_pair's_order": {"agree": 1, "disagree": 0}}, "HSE06 against r²SCAN": {"on_each_member's_sign": {"agree": 2, "disagree": 0}, "on_each_pair's_order": {"agree": 1, "disagree": 0}, "mean_difference": 0.035, "mean_absolute_difference_as_percent_of_the_mean_size": 0.0, "mean_absolute_difference_in_changes_between_members_as_percent_of_their_mean_size": 13.6}, "PBEsol against r²SCAN": {"on_each_member's_sign": {"agree": 2, "disagree": 0}, "on_each_pair's_order": {"agree": 1, "disagree": 0}, "mean_difference": -0.035, "mean_absolute_difference_as_percent_of_the_mean_size": 0.0, "mean_absolute_difference_in_changes_between_members_as_percent_of_their_mean_size": 22.7}}}, {"quantity": "shift from the substrate's own line, of a surface atom that the species has changed, in eV", "methods_and_checks": ["Plane-wave PAW DFT in VASP 6.6.1, as the difference of total energies with and without a core hole, corrected on a surface for the hole's periodic images. Each functional takes the same structure, which r²SCAN+rVV10 in our DFT code relaxed, mostly from a learned potential's proposal. Each element's binding energies are tied to one measured line, so the functionals' agreement on their size shows little, and it's their changes between members that test them. The runs have a frozen core, and on our test molecules r²SCAN's 2p shifts of Al, Si, P and S were on average 6 to 7% larger than all-electron PySCF's, by up to 0.6 eV, and some metals' were off by as large a share or more. A small shift whose initial- and final-state parts nearly cancel can be off by a larger one. A member with unlike atoms of an element gives the sort that its note names. Unless the quantity names an element, that atom can be of another element from one member to the next, as the one that binds comes first. Outside metals each face has its own zero, its vacuum level, so a change of binding energy between faces includes that of their potentials, and spectra wouldn't show it as it stands. Members can differ in their site and coverage, and their own records have the known errors."], "members": [{"member": "Hf", "note": "1s of surface O bonded to Si, and to Hf of the species; the mean of 1 at -1.41 and 1 at -1.06 in r²SCAN; its sort is unchecked against measurements", "r²SCAN": -1.24, "HSE06": -1.2, "PBEsol": -1.16}, {"member": "Zr", "note": "1s of surface O bonded to Si, and to Zr of the species; its sort is unchecked against measurements", "r²SCAN": -1.58, "HSE06": -1.53, "PBEsol": -1.49}], "agreement": {"margin": 0.1, "all methods": {"on_each_member's_sign": {"agree": 2, "disagree": 0}, "on_each_pair's_order": {"agree": 1, "disagree": 0}}, "HSE06 against r²SCAN": {"on_each_member's_sign": {"agree": 2, "disagree": 0}, "on_each_pair's_order": {"agree": 1, "disagree": 0}, "mean_difference": 0.045, "mean_absolute_difference_as_percent_of_the_mean_size": 3.2, "mean_absolute_difference_in_changes_between_members_as_percent_of_their_mean_size": 2.9}, "PBEsol against r²SCAN": {"on_each_member's_sign": {"agree": 2, "disagree": 0}, "on_each_pair's_order": {"agree": 1, "disagree": 0}, "mean_difference": 0.085, "mean_absolute_difference_as_percent_of_the_mean_size": 6.0, "mean_absolute_difference_in_changes_between_members_as_percent_of_their_mean_size": 2.9}}}]}